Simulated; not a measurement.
{"formula": "MnCrAsO6", "space_group": "P4_2nm", "property": "effective masses", "method": {"name": "r²SCAN+U without spin–orbit coupling or phonons, as the bare bands' conductivity masses, averaged over each edge's carriers at 300 K", "program": "The DFT code and BoltzTraP2 26.3.1"}, "notes": ["A carrier's mass is the harmonic mean over directions.", "The distance to the next band is the least at one k-point, among the states within 0.1 eV of the edge.", "A density-of-states mass is that of one band with both spins which would hold as many carriers.", "The moments are held in their order, which a real crystal may have lost at 300 K. Another order, even of nearly the same energy, can halve or double a heavy mass.", "These masses can depend strongly on the U, and with the same U two codes differed by a quarter in one of our tests. Real carriers in such a crystal may hop as small polarons, which are left out.", "Coordinates of k are in the reciprocal axes of the conventional cell.", "The remaining notes are on the crystal's structure and ground state.", "In our tests on oxides, the gap in r²SCAN with a U missed measured ones by 0.5 eV on average, and was about as often too wide as too narrow.", "r²SCAN+U can choose the wrong magnetic order, or give one to a crystal that really has none."], "caution": "Some of these results are doubtful; see the notes after them.", "structure": {"cell": {"a": 4.422, "c": 8.652}, "sites": [["Mn", "2a", 0, 0, 0], ["Cr", "2a", 0, 0, 0.3294], ["As", "2a", 0, 0, 0.6639], ["O", "4c", 0.1861, 0.1861, 0.8267], ["O", "4c", 0.1942, 0.1942, 0.5061], ["O", "4c", 0.2041, 0.2041, 0.1601]], "relaxed_in": "r²SCAN+U (U = 1.7 eV on Mn and 1 eV on Cr)", "starting_structure": "a calculated one from the Alexandria database"}, "values": {"electron_mass_mₑ": 1.2, "electron_masses_by_direction_mₑ": {"in the ab plane": 0.81, "along c": 22}, "electron_density_of_states_mass_mₑ": 2.5, "effective_density_of_conduction_states_at_300_K_per_cm3": 1e+20, "conduction_bottom_at": "near k = (0.5, 0.5, 0.17)", "distance_to_the_next_conduction_band_of_its_spin_eV": 0.0, "distance_to_the_conduction_bottom_of_the_other_spin_eV": 0.81, "hole_mass_mₑ": 4.6, "hole_masses_by_direction_mₑ": {"in the ab plane": 3.4, "along c": 16}, "hole_density_of_states_mass_mₑ": 6.0, "effective_density_of_valence_states_at_300_K_per_cm3": 3.7e+20, "valence_top_at": "A", "distance_to_the_next_valence_band_of_its_spin_eV": 0.0, "distance_to_the_valence_top_of_the_other_spin_eV": 0.62}, "ground_state": {"method": "r²SCAN+U", "program": "dft", "energy_above_hull_meV_per_atom": 1, "magnetic_order": "ferrimagnetic"}, "notes_on_the_results": {"notes": ["The gap of these bands, 0.75 eV, is well under HSE06's, 1.97, but HSE06 can overstate the gaps of such compounds, so either may be the nearer."], "on_the_method": {"known_error": "We have no test on magnets or on bands as narrow as its holes', whose masses depend strongly on the functional and the U, and whose real carriers often hop as small polarons."}}, "run_times": {"this_property": ["r²SCAN+U single point with band energies, 7 runs (18 atoms, 294 k-points, spin-polarised): from 17 s (bands at 1 k-point) to 60 s (bands at 320 k-points) on 16 vCPUs (AMD EPYC), summing to 4.5 min.", "BoltzTraP2, band interpolation and Boltzmann transport (18 atoms, 6 bands, 657 irreducible k-points): 28 s on 4 vCPUs (AMD EPYC).", "Together these used 73 vCPU-minutes."]}}